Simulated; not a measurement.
{"formula": "Ti5Al3", "space_group": "Cmmm", "property": "electric field gradients and quadrupole couplings", "method": {"name": "r²SCAN", "program": "dft", "known_error": "In our tests on 74 crystals, none a known magnet or with a U, 83 quadrupole couplings lay typically 10% from the measured ones, but small ones can be far off, and in four salts with nearly degenerate d orbitals Fe's Mössbauer splittings were mostly 1.6 to 3 times too large."}, "notes": ["The gradients are for atoms at rest. Vzz is the tensor's principal value of largest size. A coupling is the size of eQVzz/h, for the isotope's tabulated quadrupole moment Q (Stone, IAEA, INDC(NDS)-0833, 2021). A site's number counts its element's sites in the structure's order.", "The gradients are those of the magnetic state, whose order, uneven filling of the orbitals or slight distortion can give a site a gradient or an asymmetry that the structure's symmetry forbids. Where it makes a site's atoms differ, the largest is given. An NQR line leaves out the hyperfine field of that order, which would split it."], "caution": "Some of these results are doubtful; see the notes after them.", "values": {"sites": {"Ti1": {"Vzz_1e21_V_per_m2": -2.83, "asymmetry": 0.39, "isotope": "49Ti", "quadrupole_coupling_size_MHz": 16.9, "highest_NQR_line_MHz": 3.57}, "Ti2": {"Vzz_1e21_V_per_m2": 1.65, "asymmetry": 0.84, "isotope": "49Ti", "quadrupole_coupling_size_MHz": 9.83, "highest_NQR_line_MHz": 1.95}, "Ti3": {"Vzz_1e21_V_per_m2": -1.07, "asymmetry": 0.2, "isotope": "49Ti", "quadrupole_coupling_size_MHz": 6.39, "highest_NQR_line_MHz": 1.36}, "Al1": {"Vzz_1e21_V_per_m2": -2.61, "asymmetry": 0.17, "Vzz_axis": "along b", "isotope": "27Al", "quadrupole_coupling_size_MHz": 9.23, "highest_NQR_line_MHz": 2.75}, "Al2": {"Vzz_1e21_V_per_m2": -1.35, "asymmetry": 0.13, "Vzz_axis": "along b", "isotope": "27Al", "quadrupole_coupling_size_MHz": 4.78, "highest_NQR_line_MHz": 1.43}}}, "structure": {"cell": {"a": 7.872, "b": 8.316, "c": 4.002}, "sites": [["Ti", "2a", 0, 0, 0], ["Ti", "4e", 0.25, 0.25, 0], ["Ti", "4j", 0, 0.235, 0.5], ["Al", "2b", 0.5, 0, 0], ["Al", "4h", 0.2572, 0, 0.5]], "relaxed_in": "r²SCAN", "starting_structure": "a calculated one from the Alexandria database"}, "ground_state": {"method": "r²SCAN", "program": "dft", "energy_above_hull_meV_per_atom": 43, "magnetic_order": "antiferromagnetic", "kind_of_order_is_decided_in_this_method": false}, "notes_on_the_results": {"notes": ["By Löwdin's projections, Al1's p orbital along the axis of Vzz holds 1.01 electrons, and the two across it 0.75 each on average; Al2's p orbital along the axis of Vzz holds 0.99 electrons, and the two across it 0.84 each on average. These counts move charge from anions to cations, so they compare only between sites with like neighbours, and to about 0.03 electron. In our tests such counts followed large changes of a gradient, but not always those of about 10%.", "At Ti1, Ti2 and Ti3, a coarser mesh of k-points may change the gradient by up to a quarter, or by 0.04 × 10²¹ V/m² where it is small.", "Where the asymmetry is near 1, Vzz's sign and axis say little.", "The remaining notes are on the crystal's structure and ground state.", "The magnetic order is undecided, since the lowest states are too close to rank with confidence. Only some starts reach its moments, and DFT often gives such a metal moments that the real one lacks, so this one's may not be real."]}, "run_times": {"this_property": ["r²SCAN single point with electric field gradients, 2 runs (16 atoms, spin-polarised): 33 s (392 k-points) and 52 s (768 k-points) on 16 vCPUs (AMD EPYC).", "r²SCAN single point (16 atoms, 400 k-points, spin-polarised): 42 s on 16 vCPUs (AMD EPYC).", "Together these used 34 vCPU-minutes."]}}